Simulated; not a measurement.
{"formula": "MnHfBr6", "space_group": "P-31c", "property": "magnetocrystalline anisotropy and orbital moments", "method": {"name": "r²SCAN with spin–orbit coupling, in the projected form, by second variation", "program": "dft", "known_error": "On insulators with first-row d³ or high-spin d⁵ ions in our tests, it missed the measured anisotropy by up to 0.35 meV per magnetic atom. On eight of those in the DFT code, second variation missed by up to 0.13 meV, which was half of that crystal's measured value, and gave the wrong sign for one with a tiny anisotropy. r²SCAN has no unique form for spins that can tilt. On 60 random magnets with small cells, in the DFT code but with older PAW data and coarser k-meshes, the spin–orbit part in its multicollinear form, which we trust less, differed from the projected form's by a median of 21%, and had the other sign for 6. In the projected form, second variation came within 10% of self-consistent runs for 56 of the 58 of those that had both."}, "notes": ["These values belong to the calculated collinear order, which may well not be the real one, and another order would have others.", "In the calculated order, spins are opposed in all of the Mn–Mn pairs at 6.22 Å and in none at 6.65 Å. The real crystal's pattern can be another.", "With so heavy an element, second variation can be a third off a self-consistent result.", "The anisotropy is for 0 K, and includes the dipolar energy. We haven't tested the orbital moments against measurements.", "The remaining notes are on the crystal's structure and ground state.", "In our tests on five chlorides and bromides, the gap in r²SCAN with a U was up to 1.5 eV too narrow.", "r²SCAN+U+rVV10 can choose the wrong magnetic order, or give one to a crystal that really has none."], "caution": "Some of these results are doubtful; see the notes after them.", "structure": {"cell": {"a": 6.648, "c": 12.437}, "sites": [["Mn", "2a", 0, 0, 0.25], ["Hf", "2c", "1/3", "2/3", 0.25], ["Br", "12i", 0.0189, 0.3418, 0.1277]], "relaxed_in": "r²SCAN+U+rVV10 (U = 1.7 eV on Mn)", "starting_structure": "a calculated one, made by putting other elements into a structure from the Materials Project or the Crystallography Open Database and relaxing it with the learned potential PET-OMat"}, "values": {"anisotropy_constant_MJ_per_m3": -0.0033, "anisotropy_energy_meV_per_magnetic_atom": -0.0049, "easy_plane_at_right_angles_to": "c", "direction_is_clear_of_the_known_error": false, "orbital_moments_μB": {"spins along c": {"Mn": 0.014}, "spins along [1 −1 0]": {"Mn": 0.012}}}, "ground_state": {"method": "r²SCAN+U+rVV10", "program": "dft", "energy_above_hull_meV_per_atom": 0, "magnetic_order": "antiferromagnetic"}, "notes_on_the_results": {"notes": ["Spin–orbit coupling is added to the collinear state by second variation. In r²SCAN the spin moments within atomic spheres are Mn ±4.50, Br ±0.03 μB. This calculation leaves out the U, so its moments and gap differ from the ground state's. Without spin–orbit coupling, and on a rough k-mesh, the gap is about 2.8 eV.", "The spins come out lying in the plane at right angles to c. Along c they cost 0.0049 meV per magnetic atom more, so K = −0.0033 MJ/m³, to within about 0.0001 from the k-points and their smearing. K is less than semilocal functionals usually miss by in an insulator, so which direction is easier isn't settled.", "In meV per magnetic atom, the energy along [1 −1 0] less that along c is made of +0.0345 from spin–orbit coupling in second variation and −0.0395 from the dipolar fields between the atoms (without a sample's shape). Half the change in each element's spin–orbit energy is Mn +0.0143, Hf −0.0002, Br +0.0197. That splits what two elements cause together equally between them, and would add up to the first part if second order were exact.", "Orbital moments are means over a site's atoms, projected on orthogonalised (Löwdin) atomic orbitals, in second variation, and positive where parallel to the atom's spin.", "The dipolar part is summed over the spin density of the run without spin–orbit coupling. It leaves out each atom's field on itself, taking an atom to be all the points that lie nearest to it. With touching spheres as the atoms, it would be −0.0389 meV per magnetic atom, in place of −0.0395.", "In its projected form, r²SCAN sees the spin density only along the direction that is being tested, so a tilt of the spins away from that direction has no exchange field.", "The finest k-mesh has 256 points, with a smearing of 0.05 eV. The directions are compared by their free energies at that smearing. The PAW data and the cutoff, of 528 eV, are the defaults of the DFT code."]}, "run_times": {"this_property": ["r²SCAN single point (16 atoms, 32 k-points, spin-polarised): 55 s on 4 vCPUs (Intel Xeon).", "NumPy and SciPy, dipolar sum over the spin density: 34 s on 4 vCPUs (Intel Xeon).", "r²SCAN single point with force-theorem magnetic anisotropy, continued from the converged state, 2 runs (16 atoms, 32 k-points, spin-polarised): 1.9 min and 5.7 min (256-point k-mesh for the non-self-consistent bands) on 4 vCPUs (Intel Xeon).", "Together these used 36 vCPU-minutes."]}}